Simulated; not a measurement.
{"formula": "Tl2CaBr8", "space_group": "C2/m", "property": "band gap", "method": {"name": "HSE06, without phonons or spin–orbit coupling, but for the values that name the coupling", "program": "dft", "known_error": "In our tests on 150 semiconductors to which it gave 1 to 4 eV, HSE06 missed the measured gap by 0.3 eV on average, and was up to about 1 eV too narrow in ionic ones."}, "notes": ["The change that spin–orbit coupling makes to the gap is from HSE06 made self-consistent with it.", "In our tests on 16 gaps under 4 eV, HSE06 with the coupling was 0.2 eV narrower than measured on average, and it can be 1 eV narrower in an ionic crystal."], "caution": "The crystal's structure or ground state is in some doubt; see the notes after the results.", "structure": {"cell": {"a": 14.201, "b": 7.987, "c": 6.711, "beta": 95.79}, "sites": [["Tl", "4i", 0.1881, 0, 0.6303], ["Ca", "2a", 0, 0, 0], ["Br", "4i", 0.1827, 0, 0.2371], ["Br", "4i", 0.3624, 0, 0.7518], ["Br", "8j", 0.0833, 0.2447, 0.7495]], "relaxed_in": "r²SCAN+rVV10", "starting_structure": "a calculated one from the Alexandria database"}, "values": {"band_gap_eV": 2.33, "gap_type": "direct", "valence_top_at": "Γ", "conduction_bottom_at": "Γ", "least_direct_gap_eV": 2.33, "band_gap_with_spin_orbit_eV": 2.21, "least_direct_gap_with_spin_orbit_eV": 2.21}, "ground_state": {"method": "r²SCAN+rVV10", "program": "dft", "energy_above_hull_meV_per_atom": 49, "band_gap_eV": 1.59, "band_gap_with_spin_orbit_eV": 1.49, "magnetic_order": "none"}, "notes_on_the_results": {"notes": ["The remaining notes are on the crystal's structure and ground state.", "The crystal's relaxation moved far from the starting structure.", "Another structure of this formula, one from Alexandria in space group C2/c, lies 10 meV per atom below the crystal."]}, "run_times": {"this_property": ["HSE06 single point with band energies (11 atoms, 30 k-points, bands at 7 k-points): 16 s on 16 vCPUs (Intel Xeon).", "HSE06 single point (11 atoms, 15 k-points): 11 s on 16 vCPUs (Intel Xeon).", "HSE06+SOC single point (11 atoms, 15 k-points): 55 s on 16 vCPUs (Intel Xeon).", "Together these used 22 vCPU-minutes."]}}